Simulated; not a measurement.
{"property": "core-level binding energies and their shifts (XPS)", "surface": "amorphous HfO₂ with 6.7 F per nm²", "species": "HF (hydrogen fluoride), adsorbed whole. Its F is bonded to 1 Hf of the surface. It donates 1 hydrogen bond. Within the slab 1 Hf–F bond opened.", "structure_from": "r²SCAN+rVV10 in our DFT code relaxed it, after a search with a learned potential. It's the lowest structure found in which the adsorbate stays whole, but the search also met a lower product of a reaction. In that functional it lies at -1.16 eV from the clean slab and the free adsorbate.", "series": ["Core levels after adsorption of the hydrides of C, N, O and F on amorphous HfO₂ with 6.7 F per nm², changing the element", "Core levels after adsorption of the hydrogen halides on amorphous HfO₂ with 6.7 F per nm², changing the halogen", "Core levels after adsorption of fluorinating gases on amorphous HfO₂ with 6.7 F per nm², changing the gas", "Core levels after adsorption of HF on amorphous HfO₂, changing how the surface is ended"], "slab": "The slab was cut from a glass that the learned potential PET-MAD-S 1.6 quenched from the melt, and that r²SCAN+rVV10 relaxed to zero stress. Its lower part is held, and carries three split water molecules. That potential placed the water, and annealed the slab, and r²SCAN+rVV10 then chose among several forms. The top's F atoms took the places of the hydroxyls from four split water molecules. Here its cell has 55 O, 28 Hf, 9 F and 7 H in all, on 1.19 nm², which makes 0.84 of the added species per nm². This is one patch of 1.2 nm² of one glass, whose sites differ from each other and from other patches'. The clean face is metastable, as a rearranged form of a slab of 97 atoms lies about 0.3 eV lower in r²SCAN+rVV10.", "definition": "A binding energy is the energy that takes one electron out of that atom's core shell, with the other electrons relaxed and the nuclei held, as in the main line of an X-ray photoelectron spectrum (XPS). It counts from the clean face's vacuum level, with the substrate's own lines held where they are on the clean face, as spectra are aligned in practice. A measured spectrum counts from the sample's Fermi level, and so lies several eV lower, so it's the distances between the lines here, the substrate's included, that compare with one. A shift is this line less the other, so that a positive one is a higher binding energy. Its initial-state part is the change in the depth of the shell's Kohn–Sham level without a hole, and its final-state part is the rest, which is negative where the hole is better screened. Satellites, multiplets and vibrations are left out.", "method": "Plane-wave PAW DFT in VASP 6.6.1, in r²SCAN, HSE06 and PBEsol, all on that one structure, with a cutoff of 450 eV, real-space projectors, Gaussian smearing of 0.05 eV, the Γ point, and the Coulomb kernel cut off across the vacuum. The PAW files are O, Hf_sv_GW, F and H. Each energy is the difference of two self-consistent total energies, with and without the hole (ΔSCF). The hole is spherical and has no spin, and the rest of the core is frozen. The runs have no spin. The electron leaves the slab. Our own classical correction turns the thin slab, with a hole in every cell, into a thick solid with one hole. It treats the hole as a charge in a layered dielectric (after Komsa and Pasquarello, Phys. Rev. Lett. 110, 095505, 2013), whose permittivity is the slab's own answer to a field in r²SCAN. With a hole the bands' fillings are held, with few or no empty bands, so VASP's warnings of too few bands and of their order are expected. The energy is minimised until a step gains under 3 meV, or for at most 16 steps (twice, if those still gain over 30), in PBEsol from the ground state's orbitals, and then in each other functional from the last one's. That aims at the state which grows out of the ground state, though where the hole pulls an empty level down, electrons can drift into it. Charges are Bader's, from critic2, and count the hole's own. They're only a rough guide to a shift, since a hole makes its atom's basin swell, and the border between two atoms of one element moves easily. So a species' gain of Bader electrons overstates what the hole draws from the slab, most of all where its atom is bonded to the surface. A bond here is a distance within about 0.4 Å of the sum of two covalent radii.", "scale": "The calculation gives only differences, so each functional is made to match one measured line of each element, which no shift depends on: F 1s at 694.31 eV in HF gas (as given by Beach, 1985); Hf 4f7/2 at 14.2 eV from the Fermi level in hafnium (as given by the X-Ray Data Booklet), with HSE06 made to match r²SCAN on HfCl4 gas instead; O 1s at 539.9 eV in H2O gas (as given by Ozaki et al., 2016). ", "known_errors": "Our lab check was on OH, water and small molecules on oxides, half of them on TiO₂. r²SCAN missed 14 measured shifts between two lines of one element in one sample by 0.30 eV on average, or 11% of their mean size (HSE06 by 0.31 eV and PBEsol by 0.29 eV), and by 1.1 at most, and had the right sign in 14 of the 14 of 0.2 eV or more. It missed 4 distances between lines of unlike elements by 0.34 eV on average, or 0.16% (HSE06 by 0.26 eV and PBEsol by 0.53 eV), and by 0.5 at most. That met our own marks. It had no case like this one, with such a species on this sort of substrate, so these values' errors may be larger. A transition metal's own line in a compound is less sure: r²SCAN missed 6 measured shifts of Ti, Cr, Fe and Co between gases by 0.45 eV on average, or 18% (HSE06 by 0.30 eV). The scale of Hf is set in a metallic crystal, and carries over to other materials less well. On such scales r²SCAN's binding energies of gases were off from measurements by -0.1 to +0.1 eV for Sn, -1.2 to -0.3 eV for Ti, -1.1 to -0.3 eV for Cr, +0.3 to +0.4 eV for Fe and +0.2 to +0.9 eV for Co (at most 0.3%), and no other element was tested. A distance between such a line and another element's has that error too, and shifts between like compounds should be surer. On the molecules by which we chose the PAW files, r²SCAN's shifts differed on average from those of all-electron PySCF, whose whole core relaxes, by 0.03 eV for F (3%; 8 molecules; 0.01 eV in the final-state part alone), 0.04 eV for Hf (2%; 3 molecules; 0.25 eV in the final-state part alone) and 0.03 eV for O (2%; 8 molecules; 0.05 eV in the final-state part alone). In tests on a few insulators and semiconductors, a line moved by 0.03 eV on average and 0.16 at most with the holes twice as far apart, at the same coverage (21 holes, in PBEsol); by 0.03 eV on average and 0.10 at most with a thicker slab (9 holes, in PBEsol); by 0.01 eV on average and 0.08 at most with a finer k-mesh (15 holes, in PBEsol); by 0.03 eV on average and 0.13 at most with a cutoff of 600 eV and exact projectors (9 holes, in r²SCAN). Between our thin slabs of one compound, the distance of the substrate's own lines from each other varies by up to about 0.4 eV (0.7 in SrTiO₃). No shift of a surface species from a free molecule was checked against measurements, and such a one also has the error of the face's vacuum level. The lines are for this coverage, and include the field of the species in the other cells. In three PBEsol tests outside metals, a quarter of the coverage moved a line by 0.14 to 0.37 eV, or 14 to 27% of the species' change to the vacuum level. A line also depends on its structure: bonds 0.02 Å shorter moved one molecule's Hf 4f by 0.22 eV.", "substrate": {"about": "Its own lines are of a hole on one atom near the clean slab's middle, which is only 7 Å under its outermost atoms, moved by their initial-state shifts to the mean of that element's atoms there.", "binding_energy_eV": {"Hf 4f7/2": {"r²SCAN": 21.88, "HSE06": 21.89, "PBEsol": 21.55}, "O 1s": {"r²SCAN": 535.63, "HSE06": 535.63, "PBEsol": 535.78}}, "standard_deviation_of_those_atoms'_levels_in_r²SCAN_eV": {"Hf": 0.26, "O": 0.31}, "electronic_permittivity_in_the_slab's_middle_in_r²SCAN": 4.3, "change_of_the_vacuum_level_from_the_clean_face's_in_r²SCAN_eV": 0.19}, "lines": [{"line": "F 1s", "atom": "F1", "which_is": "F in HF, bonded to H, and to Hf of the surface", "atoms_like_it_with_itself": 1, "bond_lengths_ang": {"H": [1.03], "surface Hf": [2.18]}, "hydrogen_bonds": ["donated to F, 1.29 Å from the H"], "height_over_the_clean_face's_outermost_heavy_atom_ang": -0.8, "binding_energy_eV": {"r²SCAN": 692.91, "HSE06": 692.89, "PBEsol": 692.78}, "shifts": [{"from": "free HF's F bonded to H", "eV": {"r²SCAN": -1.4, "HSE06": -1.42, "PBEsol": -1.53}, "initial-state_part_in_r²SCAN_eV": 1.24, "final-state_part_in_r²SCAN_eV": -2.64}], "in_r²SCAN": {"bader_charge_without_and_with_the_hole_e": [-0.77, 0.01], "species'_gain_of_bader_electrons_with_the_hole": 0.19, "correction_for_the_hole's_images_already_included_eV": 2.69}}, {"line": "Hf 4f7/2", "atom": "Hf2", "which_is": "surface Hf bonded to 3 O and 3 F, and to F of the species", "atoms_like_it_with_itself": 1, "bond_lengths_ang": {"O": [1.97, 2.04, 2.05], "F": [2.19, 2.19, 2.21], "species F": [2.18]}, "height_over_the_clean_face's_outermost_heavy_atom_ang": -2.7, "binding_energy_eV": {"r²SCAN": 22.7, "HSE06": 22.74, "PBEsol": 22.31}, "shifts": [{"from": "the substrate's own line", "eV": {"r²SCAN": 0.82, "HSE06": 0.85, "PBEsol": 0.76}, "initial-state_part_in_r²SCAN_eV": 0.54, "final-state_part_in_r²SCAN_eV": 0.28}], "in_r²SCAN": {"bader_charge_without_and_with_the_hole_e": [2.71, 2.89], "correction_for_the_hole's_images_already_included_eV": 2.35}}, {"line": "F 1s", "atom": "F3", "which_is": "surface F bonded to Hf", "atoms_like_it_with_itself": 1, "bond_lengths_ang": {"Hf": [2.04]}, "hydrogen_bonds": ["accepted from F, 1.29 Å from the H"], "height_over_the_clean_face's_outermost_heavy_atom_ang": -1.5, "binding_energy_eV": {"r²SCAN": 691.84, "HSE06": 691.8, "PBEsol": 691.79}, "in_r²SCAN": {"bader_charge_without_and_with_the_hole_e": [-0.75, 0.02], "correction_for_the_hole's_images_already_included_eV": 2.58}}], "agreement_of_the_functionals": {"shifts_whose_sign_they_agree_on": 2, "shifts_whose_sign_they_disagree_on": 0, "their_mean_span": "0.11 eV, or 10% of the shifts' mean size"}, "clean_face's_top_atoms'_binding_energies_in_r²SCAN_eV": ["F bonded to 2 Hf, 1.6 Å deep: 691.22", "Hf bonded to 5 O and F, 3.2 Å deep: 22.53", "F bonded to Hf, 0.0 Å deep: 690.53", "Hf bonded to 6 O and F, 3.5 Å deep: 22.35", "Hf bonded to 5 F and O, 1.8 Å deep: 23.44", "Hf bonded to 3 O and 4 F, 2.7 Å deep: 22.87", "Hf bonded to 4 O and 2 F, 3.4 Å deep: 22.77"], "structure": {"about": "In Å, with z along the outward normal. The atoms with lines are numbered, and the rest of the species and the slab's nearest atoms follow.", "cell_ang": [[11.045, 0.0, 0.0], [-0.301, 10.819, 0.0], [0.0, 0.0, 23.0]], "atoms": ["F1 0.00 0.00 0.00", "Hf2 -0.96 0.56 -1.88", "F3 1.80 -1.24 -0.74", "H 0.83 -0.56 -0.21", "O -1.74 1.67 -3.30", "O -1.06 -0.96 -3.23", "Hf 2.37 -0.90 -2.66", "O 0.94 0.69 -2.65", "F -0.32 2.52 -1.14", "F -2.24 -1.07 -1.19", "F -2.68 1.59 -0.95", "O 2.69 -3.24 -2.92", "O 4.37 -1.40 -2.50", "O -3.96 0.10 -2.81", "Hf -3.61 2.24 -2.71", "Hf -2.98 -1.81 -3.06", "O 1.48 -1.48 -4.31"]}, "run_times": ["the ground state of a slab in VASP, in PBEsol and then r²SCAN and then HSE06, with its answer to a field (99 atoms): 2,037 s on 16 vCPUs (AMD EPYC).", "a core hole of a slab in VASP, in PBEsol and then r²SCAN and then HSE06, 3 runs (99 atoms): 915 to 1,042 s each on 16 vCPUs (Intel Xeon)."]}